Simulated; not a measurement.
{"formula": "LiTiO2", "space_group": "Fddd", "property": "effective masses", "method": {"name": "r²SCAN+U without spin–orbit coupling or phonons, as the bare bands' conductivity masses, averaged over each edge's carriers at 300 K", "program": "The DFT code and BoltzTraP2 26.3.1"}, "notes": ["A carrier's mass is the harmonic mean over directions.", "The distance to the next band is the least at one k-point, among the states within 0.1 eV of the edge.", "The masses are averaged over magnetic domains.", "The moments are held in their order, which a real crystal may have lost at 300 K. Another order, even of nearly the same energy, can halve or double a heavy mass.", "These masses can depend strongly on the U, and with the same U two codes differed by a quarter in one of our tests. Real carriers in such a crystal may hop as small polarons, which are left out.", "The remaining notes are on the crystal's structure and ground state.", "r²SCAN+U can choose the wrong magnetic order, or give one to a crystal that really has none.", "A U can give moments to a compound with one d electron that really has none, as it does the metal SrVO₃, and VO₂, whose ions really pair.", "With a U, an order of the d orbitals can distort a crystal far more than it really does."], "caution": "Some of these results are doubtful; see the notes after them.", "values": {"electron_mass_mₑ": 0.77, "electron_masses_by_direction_mₑ": {"along a": 0.55, "along b": 0.58, "along c": 3.0}, "electron_density_of_states_mass_mₑ": 0.98, "effective_density_of_conduction_states_at_300_K_per_cm3": 2.4e+19, "distance_to_the_next_conduction_band_of_its_spin_eV": 0.59, "hole_mass_mₑ": 3.5, "hole_masses_by_direction_mₑ": {"along c": 1.7, "along a": 4.9, "along b": 16}, "hole_density_of_states_mass_mₑ": 10, "effective_density_of_valence_states_at_300_K_per_cm3": 7.9e+20, "distance_to_the_next_valence_band_of_its_spin_eV": 0.34}, "structure": {"origin_choice": 2, "cell": {"a": 5.734, "b": 5.816, "c": 8.749}, "sites": [["Li", "8a", 0.125, 0.125, 0.125], ["Ti", "8b", 0.125, 0.125, 0.625], ["O", "16g", 0.125, 0.125, 0.3836]], "relaxed_in": "r²SCAN+U (U = 1.4 eV on Ti)", "starting_structure": "a calculated one from the Materials Project"}, "ground_state": {"method": "r²SCAN+U", "program": "dft", "energy_above_hull_meV_per_atom": 7, "magnetic_order": "antiferromagnetic"}, "notes_on_the_results": {"notes": ["HSE06 puts a band edge in another valley, so the masses may differ from these.", "The gap of these bands, 0.26 eV, is well under HSE06's, 1.17, but HSE06 can overstate the gaps of such compounds, so either may be the nearer.", "The real crystal may be a metal, without these band edges.", "The magnetic cell is twice as large as the crystal's primitive cell. That folds the bands, so the next band can be the same one, brought from another wavevector.", "The remaining notes are on the crystal's structure and ground state.", "The crystal's relaxation began in space group I4_1/amd with 8 atoms in the primitive cell, and didn't keep that symmetry.", "The crystal lies 7 meV per atom above another structure of this formula, one from the Materials Project in space group C2/c."], "on_the_method": {"known_error": "We have no test on magnets or on bands as narrow as its holes', whose masses depend strongly on the functional and the U, and whose real carriers often hop as small polarons."}}, "run_times": {"this_property": ["r²SCAN+U single point with band energies, 5 runs (16 atoms, 280 k-points, spin-polarised): from 11 s (bands at 120 k-points) to 21 s (bands at 320 k-points) on 16 vCPUs (AMD EPYC), summing to 81 s.", "BoltzTraP2, band interpolation and Boltzmann transport (16 atoms, 6 bands, 614 irreducible k-points): 10 s on 4 vCPUs (Intel Xeon).", "Together these used 22 vCPU-minutes."]}}